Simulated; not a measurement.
{"formula": "MoAlB", "space_group": "Cmcm", "property": "pair of antisites", "of": {"defect": "Al and Mo on each other's sites", "charge": 0}, "method": {"name": "r²SCAN supercell, relaxed in a fixed cell", "program": "dft", "known_error": "It wasn't checked against measurement; in our tests larger cells changed it by up to 0.52 eV, and may change it by more where the two atoms aren't neighbours or leave their sites."}, "notes": ["Two nearby atoms of unlike elements, from among Al, B and Mo, were exchanged in a supercell of 72 atoms that repeats every 9.6 Å, and all atoms were relaxed in the fixed cell."], "structure": {"cell": {"a": 3.203, "b": 13.976, "c": 3.098}, "sites": [["Mo", "4c", 0, 0.0893, 0.25], ["Al", "4c", 0, 0.3014, 0.25], ["B", "4c", 0, 0.4664, 0.25]], "relaxed_in": "r²SCAN", "starting_structure": "a measured one from the Crystallography Open Database"}, "values": {"energy_to_exchange_two_nearby_atoms_eV": 3.2}, "ground_state": {"method": "r²SCAN", "program": "dft", "energy_above_hull_meV_per_atom": 0, "magnetic_order": "none"}, "notes_on_the_results": {"notes": ["The cheapest pair that stays exchanged is Al–Mo (2.70 Å), whose exchange takes 3.20 eV.", "The mean distance to the atoms that were nearest to each site goes from 2.31 to 2.37 Å with Mo on Al's site (1 B) and from 2.36 to 2.31 Å with Al on Mo's site (6 B).", "A learned potential (PET-OMat) gave DFT its first guesses, and found no other low minimum by pushing the atoms around this pair, leaving aside any in which it goes back. Also relaxed: Al–Mo (2.96 Å), 0.62 eV higher; B–Mo (3.89 Å) from a pushed guess, 5.83 eV higher; B–Mo (3.89 Å) from its first guess, 5.99 eV higher. Part of that comparison is only on the relaxation's coarser k-points. B–Mo (2.36 Å) and B–Mo (2.35 Å) don't count, since on relaxing one of the two atoms goes back to its own site. A further pair was relaxed only with that potential, which puts Al–B (2.31 Å) higher, though it can misrank them."]}, "run_times": {"this_property": ["The learned potential PET-OMat, relaxations of a supercell with an antisite pair, 2 runs (72 atoms): 46 s (5 defect positions) and 52 s (1 defect position) on 16 vCPUs.", "r²SCAN relaxation in a fixed cell, 8 runs (72 atoms, 3×3×3 k-mesh): from 34 s (8 steps) to 2.7 min (24 steps) on 16 vCPUs (AMD EPYC), summing to 10 min.", "r²SCAN single point, 14 runs (72 atoms): from 44 s (3×3×3 k-mesh, spin-polarised) to 4.0 min (192 k-points) on 16 vCPUs (AMD EPYC), summing to 21 min.", "r²SCAN single point, 2 runs (6 atoms): 4 s (324 k-points) and 45 s (2,304 k-points) on 4 vCPUs.", "Together these used 8.8 vCPU-hours.", "Its runs, timed or not, include those on the perfect crystal."]}}